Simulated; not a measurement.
{"molecule": "LaH(OiPr)2", "what": "The cross section and rate for the ionisation of hydridodiisopropoxolanthanum by electrons, with its polarisability, in the gas", "formula": "C6H15LaO2", "ligands": {"OiPr": "isopropoxo"}, "about": "Each species is calculated as one molecule in vacuum, in its lowest form found. Molecules are chosen to fill series, and some have never been made.", "series": ["The ions of MH(OiPr)2, in the gas", "The ions of La(OiPr)2X, in the gas", "The ions of LaHX2, in the gas"], "method": {"structure": "The lowest form found of the neutral, a singlet, from starts that the learned potential OrbMol-v2 proposed. It was relaxed in ωB97X-D3(BJ), in PySCF.", "cross_section": "The binary-encounter-Bethe (BEB) model of Kim and Rudd (Phys. Rev. A 50, 3954), a formula with no fitted constant, on the binding and kinetic energies of Hartree–Fock orbitals from PySCF 2.15.1. Those are in def2-TZVP. The level with the largest share (100%) of the orbital that ωB97X-D3(BJ)'s ion lacks is moved to ωB97M-V's vertical ionisation energy, as is any that lies above that, and the others keep Hartree–Fock's energies, which are often too deep. The rates depend strongly on those levels, so they're rougher than the peak. It's the total over all the ions that a collision gives, but leaves out excitation followed by autoionisation. Orbitals of like energies are listed together. Atoms beyond Ne have that basis uncontracted, and SBKJC core potentials, after Huo and Kim (Chem. Phys. Lett. 319, 576). Ionisation from those cores is left out.", "on_G₀W₀'s_levels": "The same sum, on ωB97X-D3(BJ)'s orbitals in that basis, with their binding energies from PySCF's G₀W₀ (density-fitted, by analytic continuation), and with no level moved. Each estimates a band of the photoelectron spectrum, without spin–orbit coupling, though beyond about 20 eV a real band often breaks up into satellites. Levels that DFT puts deeper than 40 eV only keep DFT's energies, and are marked so. A level's make-up is Löwdin's, in the free atoms' orbitals.", "dipole_and_polarisability": "ωB97M-V without its VV10 term, in PySCF, with all electrons in x2c-TZVPPall and diffuse functions. The polarisability is the electronic part alone, from the dipole in small static fields."}, "checks_against_measurements": ["On 1 measured peak cross section of a transition metal's compound, BEB on Hartree–Fock's levels is off by 0.30 Å² (2.0%), but that is too few to judge. BEB on G₀W₀'s levels is off by 9.7%.", "The rates, and the cross sections away from the peak, aren't checked.", "On 23 measured first photoelectron bands of transition metals' compounds (mostly closed shells), G₀W₀ is off by a mean of 0.25 eV (2.6%) and at most 0.7 eV, which passes the limit of 5% that was set beforehand. Their deeper levels aren't checked.", "On 16 measured polarisabilities (of hydrides, halides, three metallocenes and OsO4), ωB97M-V is off by a mean of 0.31 Å³ (3.6%), which passes the limit of 6% that was set beforehand, as do its trends. It had no case like this one, so this counts as unchecked."], "vertical_ionisation_energy_eV": {"ωB97M-V": 8.24, "PBE0-D3(BJ)": 7.89, "r²SCAN-D4": 7.62, "B2GP-PLYP-D3(BJ)": 7.96}, "Hartree–Fock_orbitals_[binding_eV,kinetic_eV,electrons]": [[8.9, 15.0, 2, "moved to the ionisation energy"], [11.0, 50.0, 8], [13.4, 35.3, 6], [13.7, 34.2, 2], [13.9, 41.4, 4], [14.4, 27.0, 4], [15.8, 33.9, 6], [16.1, 33.1, 2], [17.1, 31.2, 4], [20.7, 39.0, 4], [25.1, 35.0, 4], [26.5, 36.0, 4], [27.5, 24.3, 2], [28.4, 32.2, 4], [35.2, 65.5, 4], [48.3, 17.2, 2], [305.5, 436.0, 12], [557.8, 794.4, 4]], "BEB_cross_section_Å²": {"10 eV": 0.57, "12 eV": 1.47, "15 eV": 3.69, "20 eV": 8.88, "30 eV": 16.4, "50 eV": 23.1, "70 eV": 24.7, "100 eV": 24.2, "200 eV": 19.4, "500 eV": 11.5, "1000 eV": 6.96}, "its_peak": {"eV": 76, "Å²": 24.8}, "BEB_rate_coefficient_for_Maxwellian_electrons_m³_per_s": {"kT = 2 eV": {"value": 8.3e-16, "with_the_methods'_highest_and_lowest_ionisation_energies": [8.3e-16, 1.1e-15]}, "kT = 3 eV": {"value": 5.7e-15, "with_the_methods'_highest_and_lowest_ionisation_energies": [5.7e-15, 6.8e-15]}, "kT = 5 eV": {"value": 3.4e-14, "with_the_methods'_highest_and_lowest_ionisation_energies": [3.4e-14, 3.7e-14]}, "kT = 10 eV": {"value": 1.7e-13, "with_the_methods'_highest_and_lowest_ionisation_energies": [1.7e-13, 1.8e-13]}}, "on_G₀W₀'s_levels": {"G₀W₀_levels_[binding_eV,kinetic_eV,electrons,make-up]": [[8.2, 17.1, 2, "64% H 1s"], [9.7, 52.4, 8, "62% O 2p"], [12.5, 35.1, 6, "53% C 2p, 32% H 1s"], [12.8, 33.5, 2, "44% C 2p, 36% H 1s"], [12.9, 42.7, 4, "42% C 2p, 30% O 2p"], [13.6, 27.5, 4, "58% C 2p, 38% H 1s"], [14.5, 32.8, 4, "62% C 2p"], [14.9, 34.5, 4, "52% C 2p, 21% H 1s"], [15.8, 31.4, 4, "56% C 2p, 21% H 1s"], [18.6, 40.1, 4, "29% C 2p, 28% H 1s"], [22.2, 35.9, 4, "48% C 2s, 33% H 1s"], [23.5, 42.7, 4, "39% C 2s"], [25.0, 25.5, 2, "87% La 5p"], [25.4, 30.4, 2, "60% La 5p"], [25.5, 26.6, 2, "86% La 5p"], [29.7, 63.0, 4, "58% O 2s"], [43.5, 17.3, 2, "97% La 5s", "DFT's"], [279.6, 435.5, 12, "99% C 1s", "DFT's"], [521.6, 793.8, 4, "100% O 1s", "DFT's"]], "BEB_cross_section_Å²": {"10 eV": 0.675, "12 eV": 2.09, "15 eV": 5.17, "20 eV": 11.3, "30 eV": 19.9, "50 eV": 27.0, "70 eV": 28.4, "100 eV": 27.6, "200 eV": 21.8, "500 eV": 12.8, "1000 eV": 7.74}, "its_peak": {"eV": 73, "Å²": 28.4}, "BEB_rate_coefficient_for_Maxwellian_electrons_m³_per_s": {"kT = 2 eV": 1.1e-15, "kT = 3 eV": 7.6e-15, "kT = 5 eV": 4.3e-14, "kT = 10 eV": 2.1e-13}, "agreement": "Its first level, at 8.19 eV, is 1% below ωB97M-V's vertical ionisation energy. Its peak is 15% above that on Hartree–Fock's levels, and its rate at kT = 3 eV is 34% above theirs."}, "in_ωB97M-V": {"dipole_moment_D": 4.44, "mean_polarisability_Å³": 20.4}, "atoms_in_ωB97X-D3(BJ)_Å": "La 0.000 0.000 0.000; H -1.954 0.939 0.283; C 3.651 1.338 -1.420; C 2.307 1.965 -1.789; C 2.167 3.377 -1.222; O 1.254 1.157 -1.330; H 4.495 1.934 -1.803; H 3.729 0.321 -1.836; H 3.746 1.270 -0.322; H 2.244 2.027 -2.894; H 2.955 4.045 -1.607; H 1.187 3.801 -1.490; H 2.244 3.351 -0.122; C 2.276 1.240 3.151; C 1.952 -0.234 2.910; C 3.203 -1.037 2.556; O 0.996 -0.354 1.888; H 1.359 1.798 3.397; H 2.993 1.367 3.978; H 2.717 1.682 2.241; H 1.522 -0.652 3.843; H 3.952 -0.992 3.363; H 2.946 -2.094 2.383; H 3.661 -0.636 1.636", "run_times": ["ωB97X-D3(BJ) relaxations of a neutral species, with its vibrations, and its single points in four functionals and with spin–orbit coupling, and its ions at that structure, its Hartree–Fock orbitals and its dipole in small fields, in PySCF (24 atoms): 1,158 s on 16 vCPUs (AMD EPYC).", "ωB97X-D3(BJ) single points of a neutral and its cation, with the neutral's Hartree–Fock orbitals and G0W0 levels, in PySCF (24 atoms): 115 s on 16 vCPUs (AMD EPYC)."]}